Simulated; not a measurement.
{"formula": "BeCN2", "space_group": "I-42d", "property": "piezoelectric response", "method": {"name": "r²SCAN, from the Berry phases and stresses of strained cells, the Born charges and the vibrations at Γ, at 0 K", "program": "dft", "known_error": "In our tests of r²SCAN on three crystals like wurtzite, d₃₃ was 2 to 20% from the measured one, and a soft crystal's coefficients, or those whose electrons' and atoms' parts largely cancel, can be much further off."}, "notes": ["The coefficients are the independent ones of one domain, in Voigt's notation, with x along a and y in the plane of a and b. e is for a held strain, and d for a free crystal.", "The remaining notes are on the crystal's structure and ground state.", "The gap in r²SCAN is typically 20 to 30% too narrow, by our tests."], "caution": "The crystal's structure or ground state is in some doubt; see the notes after the results.", "values": {"largest_longitudinal_e_C_per_m2": 0.09, "largest_longitudinal_d_pC_per_N": 1.0, "largest_shear_d_pC_per_N": 3.7, "size_of_hydrostatic_d_pC_per_N": 0.0, "largest_longitudinal_g_mV_m_per_N": 17.6, "largest_thickness_coupling_k2_percent": 0.1, "largest_shear_thickness_coupling_k2_percent": 1.4, "largest_clamped_film_e31f_C_per_m2": 0.27, "largest_harvesting_figure_GPa": 1.4, "e_C_per_m2": {"e14": -0.18, "e36": 0.12}, "d_pC_per_N": {"d14": -3.7, "d36": 2.2}, "elastic_constants_GPa": {"C11": 137, "C12": 43.7, "C13": 108, "C33": 434, "C44": 47.3, "C66": 53.0}}, "structure": {"cell": {"a": 7.723, "c": 5.052}, "sites": [["Be", "8d", 0.0525, 0.25, 0.125], ["C", "8d", 0.5624, 0.25, 0.125], ["N", "16e", 0.0708, 0.6977, 0.3977]], "relaxed_in": "r²SCAN", "starting_structure": "a guess, made by putting other elements into another crystal's structure, and relaxing or resizing it with learned potentials"}, "ground_state": {"method": "r²SCAN", "program": "dft", "energy_above_hull_meV_per_atom": 61, "magnetic_order": "none"}, "notes_on_the_results": {"notes": ["The longitudinal e is largest in size along (x, y, z) = (0.58, 0.58, 0.58), at −0.09 C/m². Of that, +0.18 comes from the electrons with the atoms held, and −0.27 from the atoms' shifts, which follow the vibration at 526 cm⁻¹ (64% Be and 29% C, by kinetic energy).", "A plate's most nearly longitudinal thickness vibration has a coupling k² of up to 0.1%, with the plate's normal along (x, y, z) = (0.64, 0.64, 0.42). Along it, the static permittivity with the cell held is 5.9, and the stiffness against stretching is 169 GPa. A shear thickness vibration's k² is up to 1.4%, with the normal along the lattice's [110].", "In a film that its substrate holds in the plane, the transverse coefficient e₃₁,f, which is the charge on its faces for a stretch in the plane, is up to 0.27 C/m² in size, with the film's normal along (x, y, z) = (0.64, 0.64, 0.42). The harvesting figure e₃₁,f²/ε is up to 1.4 GPa, with the normal along (x, y, z) = (0.65, 0.65, 0.39), where the film's relative permittivity is 5.9.", "In size, the largest longitudinal d is 1.0 pC/N, along (x, y, z) = (0.58, 0.58, 0.58). The largest voltage coefficient g of a plate with electrodes on its faces, which is d over the free crystal's permittivity, both along its normal, is 17.6 mV m/N, along (x, y, z) = (0.61, 0.61, 0.51). The largest shear coefficient of any cut is 3.7 pC/N in size, with the field along a, and the shear in the plane normal to the field. The crystal isn't polar, so an equal pressure on all sides gives no polarisation.", "The remaining notes are on the crystal's structure and ground state.", "The crystal lies 61 meV per atom above another structure of this formula, one from our own calculations in space group Cmc2_1."]}, "run_times": {"this_property": ["r²SCAN DFPT Γ-point phonons, permittivity and Born charges with their ground state (16 atoms, 81 k-points): 1.9 min on 16 vCPUs (Intel Xeon).", "r²SCAN single point with Berry-phase polarisation, 5 runs (16 atoms, 5×5×5 k-mesh): 11 to 33 s each on 4 vCPUs, summing to 2.0 min.", "Together these used 38 vCPU-minutes."]}}